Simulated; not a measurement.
{"formula": "Sr3Pt5In6", "space_group": "Pmmn", "property": "electric field gradients and quadrupole couplings", "method": {"name": "r²SCAN", "program": "dft", "known_error": "These runs use's own PAW data, which differ from the ground state's."}, "notes": ["The gradients are for atoms at rest. Vzz is the tensor's principal value of largest size. A coupling is the size of eQVzz/h, for the isotope's tabulated quadrupole moment Q (Stone, IAEA, INDC(NDS)-0833, 2021). A site's number counts its element's sites in the structure's order.", "Spin–orbit coupling is left out, which can move the gradients at and beside Pt and In. In our tests it moved some heavy elements' by next to nothing, and Bi's in Bi₂Se₃ by over half."], "caution": "Some of these results are doubtful; see the notes after them.", "values": {"sites": {"Sr1": {"Vzz_1e21_V_per_m2": -2.72, "asymmetry": 0.54, "isotope": "87Sr", "quadrupole_coupling_size_MHz": 20.1, "highest_NQR_line_MHz": 3.27}, "Sr2": {"Vzz_1e21_V_per_m2": 5.98, "asymmetry": 0.34, "isotope": "87Sr", "quadrupole_coupling_size_MHz": 44.1, "highest_NQR_line_MHz": 7.29}, "Pt1": {"Vzz_1e21_V_per_m2": -7.59, "asymmetry": 0.75, "Vzz_axis": "along c"}, "Pt2": {"Vzz_1e21_V_per_m2": 20.1, "asymmetry": 0.05, "Vzz_axis": "at 77° to its shortest bond (to In)"}, "Pt3": {"Vzz_1e21_V_per_m2": -14.4, "asymmetry": 0.41, "Vzz_axis": "at 58° to its shortest bond (to In)"}, "In1": {"Vzz_1e21_V_per_m2": 14.4, "asymmetry": 0.8, "isotope": "115In", "quadrupole_coupling_size_MHz": 269, "highest_NQR_line_MHz": 42.4}, "In2": {"Vzz_1e21_V_per_m2": 2.81, "asymmetry": 0.59, "isotope": "115In", "quadrupole_coupling_size_MHz": 52.4, "highest_NQR_line_MHz": 8.48}, "In3": {"Vzz_1e21_V_per_m2": 6.5, "asymmetry": 0.3, "isotope": "115In", "quadrupole_coupling_size_MHz": 121, "highest_NQR_line_MHz": 20.1}, "In4": {"Vzz_1e21_V_per_m2": -6.28, "asymmetry": 0.65, "isotope": "115In", "quadrupole_coupling_size_MHz": 117, "highest_NQR_line_MHz": 18.9}}}, "structure": {"origin_choice": 2, "cell": {"a": 4.536, "b": 13.822, "c": 10.048}, "sites": [["Sr", "2a", 0.25, 0.25, 0.2279], ["Sr", "4e", 0.25, 0.5519, 0.2516], ["Pt", "2a", 0.25, 0.25, 0.7065], ["Pt", "4e", 0.25, 0.1358, 0.9526], ["Pt", "4e", 0.25, 0.5916, 0.6354], ["In", "2b", 0.25, 0.75, 0.0935], ["In", "2b", 0.25, 0.75, 0.4641], ["In", "4e", 0.25, 0.0961, 0.5168], ["In", "4e", 0.25, 0.5682, 0.9128]], "relaxed_in": "r²SCAN", "starting_structure": "a calculated one from the Alexandria database"}, "ground_state": {"method": "r²SCAN", "program": "dft", "energy_above_hull_meV_per_atom": 28, "magnetic_order": "none"}, "notes_on_the_results": {"notes": ["At Pt1, a coarser mesh of k-points changes the gradient by 13%.", "By Löwdin's projections in the DFT code, Pt1's d orbitals hold 9.10 electrons, and dxy + dx²−y² − (dxz + dyz)/2 − dz² is +0.04, with z along the axis of Vzz; Pt2's d orbitals hold 9.12 electrons, and dxy + dx²−y² − (dxz + dyz)/2 − dz² is −0.10, with z along the axis of Vzz; Pt3's d orbitals hold 9.12 electrons, and dxy + dx²−y² − (dxz + dyz)/2 − dz² is +0.03, with z along the axis of Vzz. These counts move charge from anions to cations, so they compare only between sites with like neighbours, and to about 0.03 electron. A positive imbalance makes Vzz more positive, but uneven p orbitals, which aren't counted, often outweigh it.", "The gradient at Pt1, Pt2 and Pt3 is what is left of large parts that cancel.", "At Sr1, Sr2, In1, In2, In3 and In4, a coarser mesh of k-points may change the gradient by up to a quarter, or by 0.04 × 10²¹ V/m² where it is small.", "We haven't compared a gradient at Pt1, Pt2 and Pt3 with measurement, so the known error doesn't cover it.", "Where the asymmetry is near 1, Vzz's sign and axis say little."]}, "run_times": {"this_property": ["r²SCAN single point with electric field gradients (28 atoms, 162 k-points): 3.1 min on 4 vCPUs (Intel Xeon).", "r²SCAN single point with electric field gradients on a coarser k-mesh as a check (28 atoms, 84 k-points): 44 s on 4 vCPUs (Intel Xeon).", "r²SCAN single point (28 atoms, 144 k-points): 85 s on 16 vCPUs (Intel Xeon).", "Together these used 38 vCPU-minutes."]}}